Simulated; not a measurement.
{"formula": "CoNiIr", "space_group": "Cmcm", "property": "magnetocrystalline anisotropy and orbital moments", "method": {"name": "r²SCAN with spin–orbit coupling, in the projected form, by second variation, summed by tetrahedra", "program": "dft", "known_error": "On 20 ferromagnetic metals in our tests, given their measured structures and orders, it had the measured easy direction for 16 and the anisotropy constant within a factor of two for 10, but another order can reverse its sign. r²SCAN has no unique form for spins that can tilt. On 60 random magnets with small cells, in the DFT code but with smearing, older PAW data and coarser k-meshes, the spin–orbit part in its multicollinear form, which we trust less, differed from the projected form's by a median of 21%, and had the other sign for 6. In the projected form, second variation came within 10% of self-consistent runs for 56 of the 58 of those that had both."}, "notes": ["The anisotropy field is 2K/M, the magnetic hardness is √(K/μ₀M²), and the bound on the energy product is for a coercivity as large as that field.", "With so heavy an element, second variation can be a third off a self-consistent result.", "The anisotropy is for 0 K, and includes the dipolar energy. We haven't tested the orbital moments against measurements.", "The remaining notes are on the crystal's structure and ground state.", "r²SCAN puts the magnetic metals Cr, Fe and Co too low in energy beside many of their compounds, so one that has been made can seem unstable, most of all where that element is among its competing phases.", "r²SCAN can give a metal moments that are too large, or that the real one lacks, and can choose the wrong order."], "structure": {"cell": {"a": 3.607, "b": 10.978, "c": 3.66}, "sites": [["Co", "4c", 0, 0.0855, 0.25], ["Ni", "4c", 0, 0.7501, 0.25], ["Ir", "4c", 0, 0.4139, 0.25]], "relaxed_in": "r²SCAN", "starting_structure": "a calculated one from the Alexandria database"}, "values": {"anisotropy_constant_MJ_per_m3": 21.9, "anisotropy_energy_meV_per_magnetic_atom": 2.5, "easy_axis": "a", "hard_axis": "c", "direction_is_clear_of_the_k_point_error": true, "anisotropy_field_T": 49, "magnetic_hardness_parameter": 4.69, "bound_on_the_energy_product_kJ_per_m3": 249, "spin_magnetisation_T": 1.12, "orbital_moments_μB": {"spins along a": {"Co": 0.082, "Ni": 0.043, "Ir": 0.088}, "spins along b": {"Co": 0.108, "Ni": 0.057, "Ir": 0.106}}}, "ground_state": {"method": "r²SCAN", "program": "dft", "energy_above_hull_meV_per_atom": 69, "magnetic_order": "ferromagnetic"}, "notes_on_the_results": {"notes": ["Spin–orbit coupling is added to the collinear state by second variation. In r²SCAN the spin moments within atomic spheres are Co 2.06, Ni 0.86, Ir 0.71 μB. The magnetic atoms are taken to be those of Co and Ni.", "The easiest direction is a. Spins along b cost 2.47 meV per magnetic atom more, and along c, the hardest, 3.10. The barrier between the first two is K = 21.86 MJ/m³, to within about 0.63 from the k-points and how they are summed.", "In meV per magnetic atom, the energy along b less that along a is made of +2.33 from spin–orbit coupling in second variation with smearing, +0.14 from removing the smearing and +0.00 from the dipolar fields between the atoms (without a sample's shape). Half the change in each element's spin–orbit energy is Co −0.45, Ni +0.21, Ir +2.17. That splits what two elements cause together equally between them, and would add up to the first part if second order were exact.", "Orbital moments are means over a site's atoms, projected on orthogonalised (Löwdin) atomic orbitals, in second variation, and positive where parallel to the atom's spin.", "The dipolar part is summed over the spin density of the run without spin–orbit coupling. It leaves out each atom's field on itself, taking an atom to be all the points that lie nearest to it.", "In its projected form, r²SCAN sees the spin density only along the direction that is being tested, so a tilt of the spins away from that direction has no exchange field.", "The finest k-mesh has 4,608 points. The directions' energies are summed on it by tetrahedra, which have no smearing but converge more slowly with the k-mesh. The density, the spin and orbital moments and the elements' shares have a Gaussian smearing of 0.1 eV. The PAW data and the cutoff, of 627 eV, are the defaults of the DFT code."]}, "run_times": {"this_property": ["r²SCAN single point (6 atoms, 576 k-points, spin-polarised): 22 s on 4 vCPUs (Intel Xeon).", "NumPy and SciPy, dipolar sum over the spin density: 2 s on 4 vCPUs (Intel Xeon).", "r²SCAN single point with force-theorem magnetic anisotropy, continued from the converged state (6 atoms, 576 k-points, 4,608-point k-mesh for the non-self-consistent bands, spin-polarised): 2.5 min on 4 vCPUs (Intel Xeon).", "Together these used 12 vCPU-minutes."]}}